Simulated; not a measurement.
{"formula": "Sr3LaZn4", "space_group": "P4/mmm", "property": "plasma frequency and Fermi velocity", "method": {"name": "r²SCAN", "program": "The DFT code and BoltzTraP2 26.3.1", "known_error": "In our tests on 28 metals, its plasma frequencies missed the measured ones by 13% in the median and were mostly too high, most of all in the magnets Fe and FeSn, at 1.7 and 2.6 times the measured."}, "notes": ["BoltzTraP2 interpolated the bands from 598 irreducible k-points. The sums over the Fermi surface are at 300 K, without spin–orbit coupling. The plasma frequency is Drude's, unscreened. All electrons are taken to have one mean free path λ, which isn't calculated. Correlations that make electrons heavier are left out.", "These are the figures of the magnetic order that is given, and can change much with that order."], "caution": "The crystal's structure or ground state is in some doubt; see the notes after the results.", "structure": {"cell": {"a": 3.848, "c": 15.394}, "sites": [["Sr", "1a", 0, 0, 0], ["Sr", "2g", 0, 0, 0.2534], ["La", "1b", 0, 0, 0.5], ["Zn", "2h", 0.5, 0.5, 0.1249], ["Zn", "2h", 0.5, 0.5, 0.3868]], "relaxed_in": "r²SCAN", "starting_structure": "a calculated one from the Alexandria database"}, "values": {"plasma_frequency_eV": 3.75, "rms_fermi_velocity_1e5_m_per_s": 4.99, "resistivity_times_mean_free_path_1e-16_ohm_m2": 18.6, "lowest_plasma_frequency_eV": 2.57, "highest_plasma_frequency_eV": 4.22, "resistivity_times_mean_free_path_along_best_axis_1e-16_ohm_m2": 15.1, "resistivity_times_mean_free_path_along_worst_axis_1e-16_ohm_m2": 34.7, "spin_polarisation_of_current_percent": -7}, "ground_state": {"method": "r²SCAN", "program": "dft", "energy_above_hull_meV_per_atom": 42, "magnetic_order": "ferromagnetic", "kind_of_order_is_decided_in_this_method": false}, "notes_on_the_results": {"notes": ["The plasma frequency is 4.22 eV in the ab plane and 2.57 along c, with a root mean square of 3.75.", "The resistivity times λ is 15.1 × 10⁻¹⁶ Ω m² in the ab plane and 34.7 along c, with a harmonic mean of 18.6.", "The mean plasma frequency is 2.55 eV for the majority spin and 2.75 eV for the minority spin, which add in squares. In these sums the two spins have 0.32 and 0.30 states per eV and atom, with root-mean-square velocities of 4.72 and 5.28 × 10⁵ m/s. With one relaxation time, the current's spin polarisation is 7%, in favour of the minority spin.", "The remaining notes are on the crystal's structure and ground state.", "The magnetic order is undecided, since a rougher run with opposed spins, which are slight within the atomic spheres, ended near or below parallel spins and wasn't followed up. DFT often gives a metal weak moments that the real one lacks, so this one's may not be real."]}, "run_times": {"this_property": ["r²SCAN single point with band energies, 7 runs (8 atoms, 392 k-points, spin-polarised): from 23 s (bands at 45 k-points) to 46 s (bands at 320 k-points) on 16 vCPUs (AMD EPYC), summing to 3.7 min.", "BoltzTraP2, band interpolation and Boltzmann transport, 4 runs (8 atoms): from 7 s (16 bands, 45 irreducible k-points) to 12 s (18 bands, 598 irreducible k-points) on 4 vCPUs (AMD EPYC), summing to 36 s.", "Together these used 62 vCPU-minutes."]}}